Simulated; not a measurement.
{"formula": "Ca3RuO6", "space_group": "R-3", "property": "orbital make-up of the electronic states", "method": {"name": "r²SCAN, with Löwdin's projections of the states", "program": "our DFT code", "known_error": "In our tests on 61 crystals, our DFT code and VASP agreed within 0.05 eV on a centre and 1 point on a share nine times in ten, but another choice of orbitals often changes a share by 10 to 60% of itself, and typically moves a centre by 0.1 eV, or by 0.3 for an early metal's d and 0.7 for a metal's p."}, "notes": ["Our DFT code projects the states on free atoms' orbitals, made orthogonal by Löwdin's method, and our own script averages over energy, so counts and shares are approximate.", "A shell's centre is the mean energy of the middle 80% of its filled states, over all its element's atoms, and its marks are the means around their 10% and 90% points. Its count includes its share of the bonds, so a formally empty shell has one too.", "What a shell has below the lowest energy that is counted, as in the 2s bands of N, O and F, is left out, so its count can be short.", "Energies are from the Fermi level, and states are counted down to −12 eV. A shell may have gaps between its marks, so its centre is a mean and needn't be a level. Weight in a distant band can pull a mark far out, and the centre too.", "Densities of states are of both spins, and are converged to about 5%, except beside narrow peaks and in dips. Those at the Fermi level are averaged over about 0.1 eV, so beside a steep edge they take in its tail.", "The rest of the states lies in shells that aren't named, such as most elements' outer s, or in no orbital, as between the atoms. Most metals' empty p shells aren't projected on, so their neighbours' counts and shares take in part of that weight.", "The empty d shell of Ca is projected on for the shares, and not for the counts.", "The d shell of Ca is wide enough to take in part of the neighbours' states, so its weight at the Fermi level can be too high.", "The remaining notes are on the crystal's structure and ground state.", "Without a U, r²SCAN can turn an insulating oxide or halide with moments into a metal.", "r²SCAN can give a metal moments that are too large, or that the real one lacks, and can choose the wrong order."], "caution": "The crystal's structure or ground state is in some doubt; see the notes after the results.", "values": {"filled_shells": {"Ru 4d": {"electrons_per_atom": 5.4, "centre_eV": -4.83, "lower_mark_eV": -5.7, "upper_mark_eV": -0.7}, "O 2p": {"electrons_per_atom": 5.1, "centre_eV": -2.44, "lower_mark_eV": -5.1, "upper_mark_eV": -1.0}}, "states_at_the_fermi_level_per_eV_per_atom": 0.48, "mean_states_per_eV_per_atom_in_ranges_from_the_fermi_level": {"−1.5 to 0 eV": 0.63, "−0.3 to 0 eV": 0.56, "0 to 0.3 eV": 0.34, "0 to 1.5 eV": 0.26}, "shares_at_the_fermi_level_percent": {"O 2p": 55, "Ru 4d": 38, "Ca 3d": 4, "the rest": 3}, "states_at_the_fermi_level_per_eV_per_atom_of_its_element": {"Ca 3d": 0.059, "Ru 4d": 1.85, "O 2p": 0.44}}, "structure": {"cell": {"a": 9.33, "c": 10.863}, "sites": [["Ca", "18f", 0.0423, 0.2693, 0.2023], ["Ru", "3a", 0, 0, 0], ["Ru", "3b", 0, 0, 0.5], ["O", "18f", 0.0265, 0.1843, 0.4032], ["O", "18f", 0.027, 0.1791, 0.8964]], "relaxed_in": "r²SCAN", "starting_structure": "a calculated one from the Open Quantum Materials Database"}, "ground_state": {"method": "r²SCAN", "program": "our DFT code", "energy_above_hull_meV_per_atom": 10, "magnetic_order": "ferromagnetic"}, "notes_on_the_results": {"notes": ["Within 1.5 eV of the Fermi level the density of states, per eV and atom and averaged over about 0.1 eV, is highest (1.48) at the lower end of that range. Unaveraged, it is under 0.002, as in a gap or a very light band, from about +0.23 to +0.83 eV.", "The remaining notes are on the crystal's structure and ground state.", "The Ru ions lie on a symmetry axis and, by a rough count from the net moment, may have their d level partly filled. Uniform strains that split it led to no clearly lower state, but no run started from a Jahn–Teller distortion that alternates from ion to ion. So r²SCAN could have missed a gap that needs such a distortion, or an order of the orbitals or charges.", "The ground state leaves out spin–orbit coupling, which is strong on Ru, and can change or remove the moments, and with them the order and any gap."]}, "run_times": {"this_property": ["Our DFT code, r²SCAN single point with density of states, 2 runs (20 atoms, 6×6×6 k-mesh, 10×10×10 k-mesh for the density of states, spin-polarised): 40 to 51 s each on 16 vCPUs (AMD EPYC).", "Of these, the runs added for the analysis of the shells used 11 vCPU-minutes.", "Of these, the runs added for the analysis of the Fermi level used 14 vCPU-minutes."]}}